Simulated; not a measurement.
{"formula": "Zr4TaAl3", "space_group": "I4/mcm", "property": "orbital make-up of the electronic states", "method": {"name": "r²SCAN, with Löwdin's projections of the states", "program": "our DFT code", "known_error": "In our tests on 61 crystals, our DFT code and VASP agreed within 0.05 eV on a centre and 1 point on a share nine times in ten, but another choice of orbitals often changes a share by 10 to 60% of itself, and typically moves a centre by 0.1 eV, or by 0.3 for an early metal's d and 0.7 for a metal's p."}, "notes": ["Our DFT code projects the states on free atoms' orbitals, made orthogonal by Löwdin's method, and our own script averages over energy, so counts and shares are approximate.", "A shell's centre is the mean energy of the middle 80% of its filled states, over all its element's atoms, and its marks are the means around their 10% and 90% points. Its count includes its share of the bonds, so a formally empty shell has one too.", "Energies are from the Fermi level, and states are counted down to −17 eV. A shell may have gaps between its marks, so its centre is a mean and needn't be a level. Weight in a distant band can pull a mark far out, and the centre too.", "Densities of states are of both spins, and are converged to about 5%, except beside narrow peaks and in dips. Those at the Fermi level are averaged over about 0.1 eV, so beside a steep edge they take in its tail.", "The rest of the states lies in shells that aren't named, such as most elements' outer s, or in no orbital, as between the atoms. Most metals' empty p shells aren't projected on, so their neighbours' counts and shares take in part of that weight.", "These states are calculated without spin–orbit coupling, which would split Ta 5d.", "The remaining notes are on the crystal's structure and ground state.", "r²SCAN can give a metal moments that are too large, or that the real one lacks, and can choose the wrong order."], "values": {"filled_shells": {"Zr 4d": {"electrons_per_atom": 3.1, "centre_eV": -1.43, "lower_mark_eV": -4.1, "upper_mark_eV": -0.3}, "Ta 5d": {"electrons_per_atom": 4.0, "centre_eV": -1.7, "lower_mark_eV": -3.9, "upper_mark_eV": -0.4}, "Al 3p": {"electrons_per_atom": 2.4, "centre_eV": -2.04, "lower_mark_eV": -4.6, "upper_mark_eV": -0.6}}, "states_at_the_fermi_level_per_eV_per_atom": 0.6, "mean_states_per_eV_per_atom_in_ranges_from_the_fermi_level": {"−1.5 to 0 eV": 1.09, "−0.3 to 0 eV": 0.84, "0 to 0.3 eV": 0.6, "0 to 1.5 eV": 0.65}, "shares_at_the_fermi_level_percent": {"Zr 4d": 62, "Ta 5d": 15, "Al 3p": 15, "the rest": 8}, "states_at_the_fermi_level_per_eV_per_atom_of_its_element": {"Zr 4d": 0.75, "Ta 5d": 0.72, "Al 3p": 0.23}}, "structure": {"cell": {"a": 10.903, "c": 5.36}, "sites": [["Zr", "16k", 0.0806, 0.2235, 0], ["Ta", "4b", 0, 0.5, 0.25], ["Al", "4a", 0, 0, 0.25], ["Al", "8h", 0.1577, 0.6577, 0]], "relaxed_in": "r²SCAN", "starting_structure": "a calculated one, made by putting other elements into a structure from the Materials Project or the Crystallography Open Database and relaxing it with the learned potential PET-OMat"}, "ground_state": {"method": "r²SCAN", "program": "our DFT code", "energy_above_hull_meV_per_atom": 37, "magnetic_order": "antiferromagnetic"}, "notes_on_the_results": {"notes": ["Within 1.5 eV of the Fermi level the density of states, per eV and atom and averaged over about 0.1 eV, is highest (1.38) at −1.35 eV. It stays above half of that from −2.08 to −0.08 eV, which reaches beyond those 1.5 eV. Within 1.5 eV of the Fermi level it is lowest (0.52) at +1.30 eV."]}, "run_times": {"this_property": ["Our DFT code, r²SCAN single point with density of states (32 atoms, 112 k-points, 432-point k-mesh for the density of states, spin-polarised): 2.0 min on 16 vCPUs (AMD EPYC)."]}}